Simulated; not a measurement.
{"series": "Ions by the loss of H from SiHX, in the gas", "what_changes": "the ligand X", "about": "These values are gathered from the members' own records, and the series may have further members that aren't given here. A pair of members is compared in the methods that have both. The methods disagree on it if two put it in opposite orders, each by more than any stated margin, and it's otherwise too close to tell if one is within that margin. Signs are counted likewise. A percentage is null where the mean size is within the margin. Agreement between methods doesn't show that they're right.", "quantities": [{"quantity": "the threshold at 0 K of dissociative attachment, with the electron on what is lost, in eV", "methods_and_checks": ["A threshold is the least energy that an electron has to bring for the parts at rest, with no barrier or resonance calculated, and a negative one means that the step gives out energy. Single points in PySCF, in a triple-zeta basis with diffuse functions (quadruple zeta for CCSD(T)), on ωB97X-D3(BJ) structures, with a shared spin–orbit shift and, unless the value is vertical, zero-point energy. A member may never have been made. Each ion has the lowest form that any start reached. Other isomers weren't searched for, and may lie lower. Thresholds of attachment aren't checked against measurements."], "members": [{"member": "e⁻ + SiCpH → SiCp + H⁻ (X = Cp)", "ωB97M-V": 2.39, "PBE0-D3(BJ)": 2.36, "r²SCAN-D4": 2.29, "B2GP-PLYP-D3(BJ)": 2.55, "CCSD(T)": 2.4}, {"member": "e⁻ + SiH2 → SiH + H⁻ (X = H)", "ωB97M-V": 2.52, "PBE0-D3(BJ)": 2.5, "r²SCAN-D4": 2.43, "B2GP-PLYP-D3(BJ)": 2.63, "CCSD(T)": 2.52}, {"member": "e⁻ + SiHMe → SiMe + H⁻ (X = Me)", "ωB97M-V": 2.5, "PBE0-D3(BJ)": 2.47, "r²SCAN-D4": 2.4, "B2GP-PLYP-D3(BJ)": 2.62, "CCSD(T)": 2.5}, {"member": "e⁻ + SiHEt → SiEt + H⁻ (X = Et)", "ωB97M-V": 2.5, "PBE0-D3(BJ)": 2.5, "r²SCAN-D4": 2.44, "B2GP-PLYP-D3(BJ)": 2.57, "CCSD(T)": 2.47}, {"member": "e⁻ + SiH(CF3) → Si(CF3) + H⁻ (X = CF3, trifluoromethyl)", "ωB97M-V": 2.54, "PBE0-D3(BJ)": 2.52, "r²SCAN-D4": 2.44, "B2GP-PLYP-D3(BJ)": 2.66, "CCSD(T)": 2.55}, {"member": "e⁻ + SiH(vinyl) → Si(vinyl) + H⁻ (X = vinyl, vinyl)", "ωB97M-V": 2.48, "PBE0-D3(BJ)": 2.45, "r²SCAN-D4": 2.33, "B2GP-PLYP-D3(BJ)": 2.66, "CCSD(T)": 2.51}, {"member": "e⁻ + SiH3SiH → Si(SiH3) + H⁻ (X = SiH3, silyl)", "ωB97M-V": 2.47, "PBE0-D3(BJ)": 2.46, "r²SCAN-D4": 2.39, "B2GP-PLYP-D3(BJ)": 2.59, "CCSD(T)": 2.47}, {"member": "e⁻ + SiHF → SiF + H⁻ (X = F)", "ωB97M-V": 2.42, "PBE0-D3(BJ)": 2.4, "r²SCAN-D4": 2.34, "B2GP-PLYP-D3(BJ)": 2.54, "CCSD(T)": 2.44}, {"member": "e⁻ + SiHCl → SiCl + H⁻ (X = Cl)", "ωB97M-V": 2.38, "PBE0-D3(BJ)": 2.36, "r²SCAN-D4": 2.28, "B2GP-PLYP-D3(BJ)": 2.5, "CCSD(T)": 2.38}, {"member": "e⁻ + SiHBr → SiBr + H⁻ (X = Br)", "ωB97M-V": 2.35, "PBE0-D3(BJ)": 2.34, "r²SCAN-D4": 2.26, "B2GP-PLYP-D3(BJ)": 2.47, "CCSD(T)": 2.35}, {"member": "e⁻ + SiHI → SiI + H⁻ (X = I)", "ωB97M-V": 2.33, "PBE0-D3(BJ)": 2.31, "r²SCAN-D4": 2.23, "B2GP-PLYP-D3(BJ)": 2.44, "CCSD(T)": 2.32}, {"member": "e⁻ + SiH(NCO) → Si(NCO) + H⁻ (X = NCO, isocyanato)", "ωB97M-V": 2.37, "PBE0-D3(BJ)": 2.35, "r²SCAN-D4": 2.27, "B2GP-PLYP-D3(BJ)": 2.51, "CCSD(T)": 2.4}, {"member": "e⁻ + SiH(NH2) → Si(NH2) + H⁻ (X = NH2, amido)", "ωB97M-V": 2.48, "PBE0-D3(BJ)": 2.45, "r²SCAN-D4": 2.38, "B2GP-PLYP-D3(BJ)": 2.6, "CCSD(T)": 2.48}, {"member": "e⁻ + SiH(NHMe) → Si(NHMe) + H⁻ (X = NHMe, methylamido)", "ωB97M-V": 2.5, "PBE0-D3(BJ)": 2.47, "r²SCAN-D4": 2.39, "B2GP-PLYP-D3(BJ)": 2.62, "CCSD(T)": 2.5}, {"member": "e⁻ + SiH(NHtBu) → Si(NHtBu) + H⁻ (X = NHtBu, tert-butylamido)", "ωB97M-V": 2.5, "PBE0-D3(BJ)": 2.47, "r²SCAN-D4": 2.39, "B2GP-PLYP-D3(BJ)": 2.62, "CCSD(T)": 2.5}, {"member": "e⁻ + SiH(NMe2) → Si(NMe2) + H⁻ (X = NMe2, dimethylamido)", "ωB97M-V": 2.5, "PBE0-D3(BJ)": 2.46, "r²SCAN-D4": 2.39, "B2GP-PLYP-D3(BJ)": 2.61, "CCSD(T)": 2.5}, {"member": "e⁻ + SiH(NEt2) → Si(NEt2) + H⁻ (X = NEt2, diethylamido)", "ωB97M-V": 2.51, "PBE0-D3(BJ)": 2.47, "r²SCAN-D4": 2.39, "B2GP-PLYP-D3(BJ)": 2.62, "CCSD(T)": 2.51}, {"member": "e⁻ + SiH(NiPr2) → Si(NiPr2) + H⁻ (X = NiPr2, diisopropylamido)", "ωB97M-V": 2.51, "PBE0-D3(BJ)": 2.47, "r²SCAN-D4": 2.39, "B2GP-PLYP-D3(BJ)": 2.62, "CCSD(T)": 2.5}, {"member": "e⁻ + SiH(NsBu2) → Si(NsBu2) + H⁻ (X = NsBu2, di-sec-butylamido)", "ωB97M-V": 2.54, "PBE0-D3(BJ)": 2.49, "r²SCAN-D4": 2.41, "B2GP-PLYP-D3(BJ)": 2.66}, {"member": "e⁻ + SiH(NSi2H6) → Si(NSi2H6) + H⁻ (X = NSi2H6, disilylamido)", "ωB97M-V": 2.48, "PBE0-D3(BJ)": 2.45, "r²SCAN-D4": 2.37, "B2GP-PLYP-D3(BJ)": 2.6, "CCSD(T)": 2.48}, {"member": "e⁻ + SiH(OH) → Si(OH) + H⁻ (X = OH, hydroxo)", "ωB97M-V": 2.41, "PBE0-D3(BJ)": 2.39, "r²SCAN-D4": 2.33, "B2GP-PLYP-D3(BJ)": 2.54, "CCSD(T)": 2.43}, {"member": "e⁻ + SiH(OMe) → Si(OMe) + H⁻ (X = OMe, methoxo)", "ωB97M-V": 2.46, "PBE0-D3(BJ)": 2.43, "r²SCAN-D4": 2.35, "B2GP-PLYP-D3(BJ)": 2.57, "CCSD(T)": 2.46}, {"member": "e⁻ + SiH(OEt) → Si(OEt) + H⁻ (X = OEt, ethoxo)", "ωB97M-V": 2.46, "PBE0-D3(BJ)": 2.43, "r²SCAN-D4": 2.35, "B2GP-PLYP-D3(BJ)": 2.57, "CCSD(T)": 2.46}, {"member": "e⁻ + SiH(OSiH3) → Si(OSiH3) + H⁻ (X = OSiH3, siloxo)", "ωB97M-V": 2.42, "PBE0-D3(BJ)": 2.4, "r²SCAN-D4": 2.33, "B2GP-PLYP-D3(BJ)": 2.54, "CCSD(T)": 2.43}, {"member": "e⁻ + SiH(SH) → Si(SH) + H⁻ (X = SH, sulfanyl)", "ωB97M-V": 2.47, "PBE0-D3(BJ)": 2.45, "r²SCAN-D4": 2.37, "B2GP-PLYP-D3(BJ)": 2.59, "CCSD(T)": 2.46}], "agreement": {"margin": 0.05, "all methods": {"on_each_member's_sign": {"agree": 25, "disagree": 0}, "on_each_pair's_order": {"agree": 112, "disagree": 2, "too_close_to_tell": 186}}, "PBE0-D3(BJ) against ωB97M-V": {"on_each_member's_sign": {"agree": 25, "disagree": 0}, "on_each_pair's_order": {"agree": 136, "disagree": 0, "too_close_to_tell": 164}, "mean_difference": -0.0256, "mean_absolute_difference_as_percent_of_the_mean_size": 1.0, "mean_absolute_difference_in_changes_between_members_as_percent_of_their_mean_size": 17.6}, "r²SCAN-D4 against ωB97M-V": {"on_each_member's_sign": {"agree": 25, "disagree": 0}, "on_each_pair's_order": {"agree": 127, "disagree": 0, "too_close_to_tell": 173}, "mean_difference": -0.102, "mean_absolute_difference_as_percent_of_the_mean_size": 4.1, "mean_absolute_difference_in_changes_between_members_as_percent_of_their_mean_size": 29.1}, "B2GP-PLYP-D3(BJ) against ωB97M-V": {"on_each_member's_sign": {"agree": 25, "disagree": 0}, "on_each_pair's_order": {"agree": 135, "disagree": 0, "too_close_to_tell": 165}, "mean_difference": 0.12, "mean_absolute_difference_as_percent_of_the_mean_size": 4.9, "mean_absolute_difference_in_changes_between_members_as_percent_of_their_mean_size": 25.9}, "CCSD(T) against ωB97M-V": {"on_each_member's_sign": {"agree": 24, "disagree": 0}, "on_each_pair's_order": {"agree": 122, "disagree": 0, "too_close_to_tell": 154}, "mean_difference": 0.00292, "mean_absolute_difference_as_percent_of_the_mean_size": 0.3, "mean_absolute_difference_in_changes_between_members_as_percent_of_their_mean_size": 20.4}}}, {"quantity": "the threshold at 0 K of dissociative ionisation, in eV", "methods_and_checks": ["A threshold is the least energy that an electron has to bring for the parts at rest, with no barrier or resonance calculated, and a negative one means that the step gives out energy. Single points in PySCF, in a triple-zeta basis with diffuse functions (quadruple zeta for CCSD(T)), on ωB97X-D3(BJ) structures, with a shared spin–orbit shift and, unless the value is vertical, zero-point energy. A member may never have been made. Each ion has the lowest form that any start reached. Other isomers weren't searched for, and may lie lower. The check that follows covers only the members that are marked as within it. On 16 measured thresholds of dissociative ionisation (of halomethanes, three hydrides and three carbonyls), ωB97M-V is off by a mean of 0.25 eV (2.1%), which passes the limit of 3% that was set beforehand, as do its trends."], "members": [{"member": "e⁻ + SiCpH → SiCp⁺ (rearranged) + H + 2 e⁻ (X = Cp)", "note": "SiCp⁺ has 2 new Si–C contacts at a bonding distance (2.14 Å). So this value isn't comparable with an intact ion's.", "ωB97M-V": 7.92, "PBE0-D3(BJ)": 7.96, "r²SCAN-D4": 8.07, "B2GP-PLYP-D3(BJ)": 8.0, "CCSD(T)": 8.07}, {"member": "e⁻ + SiH2 → SiH⁺ + H + 2 e⁻ (X = H)", "ωB97M-V": 11.01, "PBE0-D3(BJ)": 11.16, "r²SCAN-D4": 11.31, "B2GP-PLYP-D3(BJ)": 11.01, "CCSD(T)": 11.16}, {"member": "e⁻ + SiHMe → SiMe⁺ + H + 2 e⁻ (X = Me)", "ωB97M-V": 10.05, "PBE0-D3(BJ)": 10.15, "r²SCAN-D4": 10.25, "B2GP-PLYP-D3(BJ)": 10.08, "CCSD(T)": 10.24}, {"member": "e⁻ + SiHEt → SiEt⁺ + H + 2 e⁻ (X = Et)", "ωB97M-V": 9.83, "PBE0-D3(BJ)": 9.9, "r²SCAN-D4": 9.98, "B2GP-PLYP-D3(BJ)": 9.85, "CCSD(T)": 10.01}, {"member": "e⁻ + SiH(CF3) → Si(CF3)⁺ (rearranged) + H + 2 e⁻ (X = CF3, trifluoromethyl)", "note": "Si(CF3)⁺ has 1 stretched or broken C–F bond (2.72 Å) and 1 new Si–F contact at a bonding distance (1.57 Å). So this value isn't comparable with an intact ion's.", "ωB97M-V": 9.68, "PBE0-D3(BJ)": 9.88, "r²SCAN-D4": 9.88, "B2GP-PLYP-D3(BJ)": 9.72, "CCSD(T)": 9.85}, {"member": "e⁻ + SiH(vinyl) → Si(vinyl)⁺ + H + 2 e⁻ (X = vinyl, vinyl)", "ωB97M-V": 9.82, "PBE0-D3(BJ)": 9.9, "r²SCAN-D4": 9.97, "B2GP-PLYP-D3(BJ)": 9.9, "CCSD(T)": 10.04}, {"member": "e⁻ + SiH3SiH → Si(SiH3)⁺ + H + 2 e⁻ (X = SiH3, silyl)", "ωB97M-V": 10.72, "PBE0-D3(BJ)": 10.81, "r²SCAN-D4": 10.95, "B2GP-PLYP-D3(BJ)": 10.7, "CCSD(T)": 10.84}, {"member": "e⁻ + SiHF → SiF⁺ + H + 2 e⁻ (X = F)", "ωB97M-V": 10.34, "PBE0-D3(BJ)": 10.51, "r²SCAN-D4": 10.58, "B2GP-PLYP-D3(BJ)": 10.39, "CCSD(T)": 10.52}, {"member": "e⁻ + SiHCl → SiCl⁺ + H + 2 e⁻ (X = Cl)", "ωB97M-V": 10.26, "PBE0-D3(BJ)": 10.39, "r²SCAN-D4": 10.44, "B2GP-PLYP-D3(BJ)": 10.28, "CCSD(T)": 10.4}, {"member": "e⁻ + SiHBr → SiBr⁺ + H + 2 e⁻ (X = Br)", "ωB97M-V": 10.22, "PBE0-D3(BJ)": 10.31, "r²SCAN-D4": 10.36, "B2GP-PLYP-D3(BJ)": 10.21, "CCSD(T)": 10.34}, {"member": "e⁻ + SiHI → SiI⁺ + H + 2 e⁻ (X = I)", "ωB97M-V": 10.18, "PBE0-D3(BJ)": 10.22, "r²SCAN-D4": 10.26, "B2GP-PLYP-D3(BJ)": 10.1, "CCSD(T)": 10.22}, {"member": "e⁻ + SiH(NCO) → Si(NCO)⁺ + H + 2 e⁻ (X = NCO, isocyanato)", "ωB97M-V": 9.86, "PBE0-D3(BJ)": 9.99, "r²SCAN-D4": 10.05, "B2GP-PLYP-D3(BJ)": 9.88, "CCSD(T)": 10.02}, {"member": "e⁻ + SiH(NH2) → Si(NH2)⁺ + H + 2 e⁻ (X = NH2, amido)", "ωB97M-V": 9.87, "PBE0-D3(BJ)": 10.0, "r²SCAN-D4": 10.08, "B2GP-PLYP-D3(BJ)": 9.9, "CCSD(T)": 10.03}, {"member": "e⁻ + SiH(NHMe) → Si(NHMe)⁺ + H + 2 e⁻ (X = NHMe, methylamido)", "ωB97M-V": 9.7, "PBE0-D3(BJ)": 9.82, "r²SCAN-D4": 9.89, "B2GP-PLYP-D3(BJ)": 9.71, "CCSD(T)": 9.84}, {"member": "e⁻ + SiH(NHtBu) → Si(NHtBu)⁺ + H + 2 e⁻ (X = NHtBu, tert-butylamido)", "ωB97M-V": 9.31, "PBE0-D3(BJ)": 9.36, "r²SCAN-D4": 9.44, "B2GP-PLYP-D3(BJ)": 9.33, "CCSD(T)": 9.5}, {"member": "e⁻ + SiH(NMe2) → Si(NMe2)⁺ + H + 2 e⁻ (X = NMe2, dimethylamido)", "ωB97M-V": 9.49, "PBE0-D3(BJ)": 9.58, "r²SCAN-D4": 9.65, "B2GP-PLYP-D3(BJ)": 9.47, "CCSD(T)": 9.62}, {"member": "e⁻ + SiH(NEt2) → Si(NEt2)⁺ + H + 2 e⁻ (X = NEt2, diethylamido)", "ωB97M-V": 9.16, "PBE0-D3(BJ)": 9.18, "r²SCAN-D4": 9.26, "B2GP-PLYP-D3(BJ)": 9.18, "CCSD(T)": 9.34}, {"member": "e⁻ + SiH(NiPr2) → Si(NiPr2)⁺ + H + 2 e⁻ (X = NiPr2, diisopropylamido)", "ωB97M-V": 8.93, "PBE0-D3(BJ)": 8.93, "r²SCAN-D4": 9.02, "B2GP-PLYP-D3(BJ)": 8.95, "CCSD(T)": 9.12}, {"member": "e⁻ + SiH(NsBu2) → Si(NsBu2)⁺ + H + 2 e⁻ (X = NsBu2, di-sec-butylamido)", "ωB97M-V": 8.88, "PBE0-D3(BJ)": 8.88, "r²SCAN-D4": 8.97, "B2GP-PLYP-D3(BJ)": 8.9}, {"member": "e⁻ + SiH(NSi2H6) → Si(NSi2H6)⁺ + H + 2 e⁻ (X = NSi2H6, disilylamido)", "ωB97M-V": 9.39, "PBE0-D3(BJ)": 9.47, "r²SCAN-D4": 9.54, "B2GP-PLYP-D3(BJ)": 9.36, "CCSD(T)": 9.52}, {"member": "e⁻ + SiH(OH) → Si(OH)⁺ + H + 2 e⁻ (X = OH, hydroxo)", "ωB97M-V": 9.6, "PBE0-D3(BJ)": 9.75, "r²SCAN-D4": 9.82, "B2GP-PLYP-D3(BJ)": 9.63, "CCSD(T)": 9.78}, {"member": "e⁻ + SiH(OMe) → Si(OMe)⁺ + H + 2 e⁻ (X = OMe, methoxo)", "ωB97M-V": 9.25, "PBE0-D3(BJ)": 9.37, "r²SCAN-D4": 9.41, "B2GP-PLYP-D3(BJ)": 9.23, "CCSD(T)": 9.39}, {"member": "e⁻ + SiH(OEt) → Si(OEt)⁺ + H + 2 e⁻ (X = OEt, ethoxo)", "ωB97M-V": 9.13, "PBE0-D3(BJ)": 9.24, "r²SCAN-D4": 9.27, "B2GP-PLYP-D3(BJ)": 9.11, "CCSD(T)": 9.27}, {"member": "e⁻ + SiH(OSiH3) → Si(OSiH3)⁺ + H + 2 e⁻ (X = OSiH3, siloxo)", "ωB97M-V": 9.24, "PBE0-D3(BJ)": 9.35, "r²SCAN-D4": 9.42, "B2GP-PLYP-D3(BJ)": 9.23, "CCSD(T)": 9.38}], "agreement": {"margin": 0.05, "all methods": {"on_each_member's_sign": {"agree": 24, "disagree": 0}, "on_each_pair's_order": {"agree": 256, "disagree": 1, "too_close_to_tell": 19}}, "PBE0-D3(BJ) against ωB97M-V": {"on_each_member's_sign": {"agree": 24, "disagree": 0}, "on_each_pair's_order": {"agree": 260, "disagree": 0, "too_close_to_tell": 16}, "mean_difference": 0.0946, "mean_absolute_difference_as_percent_of_the_mean_size": 1.0, "mean_absolute_difference_in_changes_between_members_as_percent_of_their_mean_size": 8.1}, "r²SCAN-D4 against ωB97M-V": {"on_each_member's_sign": {"agree": 24, "disagree": 0}, "on_each_pair's_order": {"agree": 261, "disagree": 0, "too_close_to_tell": 15}, "mean_difference": 0.168, "mean_absolute_difference_as_percent_of_the_mean_size": 1.7, "mean_absolute_difference_in_changes_between_members_as_percent_of_their_mean_size": 8.1}, "B2GP-PLYP-D3(BJ) against ωB97M-V": {"on_each_member's_sign": {"agree": 24, "disagree": 0}, "on_each_pair's_order": {"agree": 260, "disagree": 0, "too_close_to_tell": 16}, "mean_difference": 0.0117, "mean_absolute_difference_as_percent_of_the_mean_size": 0.3, "mean_absolute_difference_in_changes_between_members_as_percent_of_their_mean_size": 5.2}, "CCSD(T) against ωB97M-V": {"on_each_member's_sign": {"agree": 23, "disagree": 0}, "on_each_pair's_order": {"agree": 238, "disagree": 0, "too_close_to_tell": 15}, "mean_difference": 0.154, "mean_absolute_difference_as_percent_of_the_mean_size": 1.6, "mean_absolute_difference_in_changes_between_members_as_percent_of_their_mean_size": 5.3}}}, {"quantity": "the threshold at 0 K of dissociative attachment, with the electron on what remains, in eV", "methods_and_checks": ["A threshold is the least energy that an electron has to bring for the parts at rest, with no barrier or resonance calculated, and a negative one means that the step gives out energy. Single points in PySCF, in a triple-zeta basis with diffuse functions (quadruple zeta for CCSD(T)), on ωB97X-D3(BJ) structures, with a shared spin–orbit shift and, unless the value is vertical, zero-point energy. A member may never have been made. Each ion has the lowest form that any start reached. Other isomers weren't searched for, and may lie lower. Thresholds of attachment aren't checked against measurements."], "members": [{"note": "The methods disagree on the spin of SiCp⁻: the triplet is lower in r²SCAN-D4, by up to 0.04 eV. The relaxed SiCp⁻ is taken as the singlet in every method.", "ωB97M-V": 2.48, "PBE0-D3(BJ)": 2.35, "r²SCAN-D4": 2.36, "B2GP-PLYP-D3(BJ)": 2.47, "CCSD(T)": 2.36}, {"ωB97M-V": 2.15, "PBE0-D3(BJ)": 1.74, "r²SCAN-D4": 1.65, "B2GP-PLYP-D3(BJ)": 2.0, "CCSD(T)": 2.0}, {"ωB97M-V": 2.56, "PBE0-D3(BJ)": 2.16, "r²SCAN-D4": 2.08, "B2GP-PLYP-D3(BJ)": 2.37, "CCSD(T)": 2.39}, {"ωB97M-V": 2.5, "PBE0-D3(BJ)": 2.13, "r²SCAN-D4": 2.05, "B2GP-PLYP-D3(BJ)": 2.27, "CCSD(T)": 2.29}, {"ωB97M-V": 1.54, "PBE0-D3(BJ)": 1.15, "r²SCAN-D4": 1.07, "B2GP-PLYP-D3(BJ)": 1.35, "CCSD(T)": 1.38}, {"ωB97M-V": 2.27, "PBE0-D3(BJ)": 1.85, "r²SCAN-D4": 1.74, "B2GP-PLYP-D3(BJ)": 2.13, "CCSD(T)": 2.13}, {"ωB97M-V": 1.59, "PBE0-D3(BJ)": 1.2, "r²SCAN-D4": 1.11, "B2GP-PLYP-D3(BJ)": 1.43, "CCSD(T)": 1.44}, {"ωB97M-V": 2.44, "PBE0-D3(BJ)": 2.03, "r²SCAN-D4": 1.99, "B2GP-PLYP-D3(BJ)": 2.28, "CCSD(T)": 2.33}, {"ωB97M-V": 2.03, "PBE0-D3(BJ)": 1.64, "r²SCAN-D4": 1.59, "B2GP-PLYP-D3(BJ)": 1.84, "CCSD(T)": 1.88}, {"ωB97M-V": 1.88, "PBE0-D3(BJ)": 1.5, "r²SCAN-D4": 1.46, "B2GP-PLYP-D3(BJ)": 1.69, "CCSD(T)": 1.72}, {"ωB97M-V": 1.67, "PBE0-D3(BJ)": 1.32, "r²SCAN-D4": 1.28, "B2GP-PLYP-D3(BJ)": 1.51, "CCSD(T)": 1.52}, {"ωB97M-V": 1.98, "PBE0-D3(BJ)": 1.59, "r²SCAN-D4": 1.56, "B2GP-PLYP-D3(BJ)": 1.8, "CCSD(T)": 1.82}, {"note": "The singlet of Si(NH2)⁻ lies too close to its triplet to be sure of its spin.", "ωB97M-V": 3.32, "PBE0-D3(BJ)": 2.93, "r²SCAN-D4": 2.89, "B2GP-PLYP-D3(BJ)": 3.16, "CCSD(T)": 3.17}, {"note": "The methods disagree on the spin of Si(NHMe)⁻: the singlet is lower in ωB97M-V, by up to 0.05 eV. The relaxed Si(NHMe)⁻ is taken as the triplet in every method.", "ωB97M-V": 3.3, "PBE0-D3(BJ)": 2.92, "r²SCAN-D4": 2.87, "B2GP-PLYP-D3(BJ)": 3.15, "CCSD(T)": 3.16}, {"note": "The singlet of Si(NHtBu)⁻ lies too close to its triplet to be sure of its spin.", "ωB97M-V": 3.28, "PBE0-D3(BJ)": 2.9, "r²SCAN-D4": 2.85, "B2GP-PLYP-D3(BJ)": 3.13, "CCSD(T)": 3.14}, {"note": "The singlet of Si(NMe2)⁻ lies too close to its triplet to be sure of its spin.", "ωB97M-V": 3.21, "PBE0-D3(BJ)": 2.81, "r²SCAN-D4": 2.77, "B2GP-PLYP-D3(BJ)": 3.05, "CCSD(T)": 3.08}, {"note": "The singlet of Si(NEt2)⁻ lies too close to its triplet to be sure of its spin.", "ωB97M-V": 3.2, "PBE0-D3(BJ)": 2.81, "r²SCAN-D4": 2.77, "B2GP-PLYP-D3(BJ)": 3.06, "CCSD(T)": 3.08}, {"note": "The singlet of Si(NiPr2)⁻ lies too close to its triplet to be sure of its spin.", "ωB97M-V": 3.22, "PBE0-D3(BJ)": 2.84, "r²SCAN-D4": 2.78, "B2GP-PLYP-D3(BJ)": 3.08, "CCSD(T)": 3.09}, {"note": "The singlet of Si(NsBu2)⁻ lies too close to its triplet to be sure of its spin.", "ωB97M-V": 3.16, "PBE0-D3(BJ)": 2.78, "r²SCAN-D4": 2.72, "B2GP-PLYP-D3(BJ)": 3.02}, {"ωB97M-V": 2.46, "PBE0-D3(BJ)": 2.05, "r²SCAN-D4": 1.97, "B2GP-PLYP-D3(BJ)": 2.3, "CCSD(T)": 2.29}, {"ωB97M-V": 2.86, "PBE0-D3(BJ)": 2.47, "r²SCAN-D4": 2.42, "B2GP-PLYP-D3(BJ)": 2.71, "CCSD(T)": 2.74}, {"ωB97M-V": 2.86, "PBE0-D3(BJ)": 2.45, "r²SCAN-D4": 2.4, "B2GP-PLYP-D3(BJ)": 2.69, "CCSD(T)": 2.72}, {"ωB97M-V": 2.87, "PBE0-D3(BJ)": 2.47, "r²SCAN-D4": 2.41, "B2GP-PLYP-D3(BJ)": 2.71, "CCSD(T)": 2.74}, {"ωB97M-V": 2.52, "PBE0-D3(BJ)": 2.11, "r²SCAN-D4": 2.04, "B2GP-PLYP-D3(BJ)": 2.36, "CCSD(T)": 2.38}]}]}